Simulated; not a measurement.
{"formula": "SrCa3Ge2", "space_group": "Pmc2_1", "property": "second-order optical susceptibility", "method": {"name": "r²SCAN perturbation theory to third order, for the electrons at low frequency with the ions held", "program": "The DFT code, with our own scripts for the figures over directions", "known_error": "The error of these figures isn't known, since our tests against measurement counted no such run."}, "notes": ["The response has local fields but no excitons, and keeps r²SCAN's own gap, which is about 0.7 eV on its k-mesh, though a mesh can miss the band edges."], "structure": {"cell": {"a": 4.894, "b": 9.051, "c": 7.909}, "sites": [["Sr", "2a", 0, 0.071, 0], ["Ca", "2a", 0, 0.33, 0.3693], ["Ca", "2b", 0.5, 0.1798, 0.6684], ["Ca", "2b", 0.5, 0.4262, 0.0429], ["Ge", "2a", 0, 0.3563, 0.7557], ["Ge", "2b", 0.5, 0.1489, 0.2795]], "relaxed_in": "r²SCAN", "starting_structure": "a calculated one from the Alexandria database"}, "values": {"powder_d_pm_per_V": null, "largest_d_with_pump_and_harmonic_polarised_alike_pm_per_V": null}, "ground_state": {"method": "r²SCAN", "program": "dft", "energy_above_hull_meV_per_atom": 6, "magnetic_order": "none"}, "notes_on_the_results": {"notes": ["This run failed a check, so its figures are only in these notes, as calculated, and aren't given as values. In r²SCAN the least direct gap is only 0.70 eV, just under our limit of 0.7 eV, below which a response of third order depends strongly on the gap, and may not be converged.", "d = χ⁽²⁾/2 in pm/V, with x, y and z along a, b and c: d₃₃ = −53.3, d₃₂ = −28.5, d₃₁ = −3.37, and symmetry gives the rest.", "Kurtz and Perry's root mean square over orientations, as for a powder, is 32.9 pm/V. With the pump and its harmonic polarised alike, d reaches 53.6 pm/V, at θ = 20° from z and φ = 90° from x.", "The electrons' refractive index at low frequency is 3.508 for light polarised along a, 3.515 along b and 3.622 along c. Miller's ratio, the powder's d over the cube of the mean susceptibility of 11.6, is 0.021 pm/V. The run bounds its own numerical error at 0.02 pm/V in an entry of d.", "The remaining notes are on the crystal's structure and ground state.", "At its size, the gap in r²SCAN is typically 20 to 40% too narrow, by our tests, and can be under half the real one."]}, "run_times": {"this_property": ["r²SCAN DFPT Raman tensors and χ⁽²⁾ with their ground state (12 atoms, 45 k-points, 270-point k-mesh for the density and further k-points of its own for the field's response): 28 min on 16 vCPUs (Intel Xeon)."]}}